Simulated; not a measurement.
{"series": "Ca through openings in monolayer 1H-WS₂", "what_changes": "the opening", "about": "These values are gathered from the members' own records, and the series may have further members that aren't given here. A pair of members is compared in the methods that have both. The methods disagree on it if two put it in opposite orders, each by more than any stated margin, and it's otherwise too close to tell if one is within that margin. Signs are counted likewise. A percentage is null where the mean size is within the margin. Agreement between methods doesn't show that they're right.", "quantities": [{"quantity": "the barrier for one neutral atom to pass through, from where it lands on the upper face (0 where it falls into the opening; a low one can hide a deep trap, as it leaves out the energy to get away), in eV", "methods_and_checks": ["Plane-wave PAW DFT in our DFT code, on a neutral, free-standing sheet. r²SCAN+rVV10 (in TaS₂ and NbS₂, rev-vdW-DF2) relaxed the minima and paths, which the learned potential PET-MAD-S 1.6 proposed, and the other functionals are single points at its structures. The barriers are unchecked, as we found no measured one for a metal's passage through a known opening. Against related measurements, mostly on supported sheets or bulk crystals, r²SCAN+rVV10 missed two of our marks. Taking a top under the free atom's energy plus 0.3 eV as passable, it gave 4 of 5 reported outcomes (3 of them inferred with DFT's help), but not the only one that was blocked, Au at bilayer silica. For K on graphene it gave a binding 46% (0.46 eV) stronger, and a height just over 7% lower, than those on graphite, against marks of 25% and 7%. It met our marks on 6 bond lengths in graphene's holes (1.2% off on average; 4 are EXAFS fits of N-doped carbon powders) and on adatoms' sites and magnetism (5 of 6 right, but not Co's site). The search can miss a lower path or minimum. A second one, with other random starts and twice the effort, moved 5 of 58 random cases' barriers by over 0.1 eV: one down by 0.4 eV (53%), and four up by 8 to 14%. Another learned potential led DFT to a barrier over 0.1 eV lower in 2 of 27 (by 4 to 5%), and to such a deeper minimum in 1 of 28 (by 7% of its binding). Cells about twice as large moved 10 barriers by 0.05 eV on average (1.5% of their mean, but 45% of the smallest), and their binding energies by up to 7%, though the cases that depend most on the k-mesh weren't among them. In 4 cases VASP, on the same structures, differed by up to 0.02 eV in the barrier (at most 8%) and up to 0.13 eV in the binding energy (29% of that one)."], "members": [{"member": "O in place of one S of the upper face", "note": "In r²SCAN+rVV10 the cell's moment is 2 μB at the upper landing and 0 at the top, so the barrier assumes that the spin changes freely on the way.", "r²SCAN+rVV10": 7.22, "HSE06+rVV10": 7.03, "rev-vdW-DF2": 7.14, "RPBE": 7.45}, {"member": "no defect", "note": "In r²SCAN+rVV10 the cell's moment is 2 μB at the upper landing and 0 at the top, so the barrier assumes that the spin changes freely on the way.", "r²SCAN+rVV10": 7.34, "HSE06+rVV10": 7.23, "rev-vdW-DF2": 7.22, "RPBE": 7.68}, {"member": "one S vacancy in the upper face", "note": "In r²SCAN+rVV10 the cell's moment is 2 μB at the upper landing and 0 at the top, so the barrier assumes that the spin changes freely on the way.", "r²SCAN+rVV10": 8.76, "HSE06+rVV10": 8.72, "rev-vdW-DF2": 8.4, "RPBE": 8.83}, {"member": "one W vacancy", "note": "A trap lies on the path, out of which the atom has to climb about 2.0 eV in r²SCAN+rVV10, more than the barrier from above. In r²SCAN+rVV10 the opening holds the atom 5.2 eV more tightly than the perfect sheet does, so getting away costs more than passing.", "r²SCAN+rVV10": 0.64, "HSE06+rVV10": 0.43, "rev-vdW-DF2": 0.58, "RPBE": 0.63}, {"member": "two S vacancies, one in each face and as close as they can be", "r²SCAN+rVV10": 7.25, "HSE06+rVV10": 7.14, "rev-vdW-DF2": 7.07, "RPBE": 7.57}, {"member": "two neighbouring S vacancies in the upper face", "r²SCAN+rVV10": 7.11, "HSE06+rVV10": 7.21, "rev-vdW-DF2": 6.98, "RPBE": 7.33}, {"member": "a vacancy of one W and three of its S neighbours (cut from the upper face)", "note": "In r²SCAN+rVV10 the opening holds the atom 3.0 eV more tightly than the perfect sheet does, so getting away costs more than passing.", "r²SCAN+rVV10": 1.2, "HSE06+rVV10": 1.17, "rev-vdW-DF2": 1.18, "RPBE": 1.18}, {"member": "two neighbouring empty S columns", "note": "In r²SCAN+rVV10 the cell's moment is 0 μB at the upper landing and 2 at the top, so the barrier assumes that the spin changes freely on the way.", "r²SCAN+rVV10": 4.2, "HSE06+rVV10": 4.06, "rev-vdW-DF2": 4.39, "RPBE": 4.7}, {"member": "a vacancy of one W and all its six S neighbours", "note": "In r²SCAN+rVV10 the opening holds the atom 4.5 eV more tightly than the perfect sheet does, so getting away costs more than passing. ", "r²SCAN+rVV10": 0.68, "HSE06+rVV10": 0.51, "rev-vdW-DF2": 0.59, "RPBE": 0.72}], "agreement": {"margin": 0.1, "all methods": {"on_each_member's_sign": {"agree": 9, "disagree": 0}, "on_each_pair's_order": {"agree": 29, "disagree": 1, "too_close_to_tell": 6}}, "HSE06+rVV10 against r²SCAN+rVV10": {"on_each_member's_sign": {"agree": 9, "disagree": 0}, "on_each_pair's_order": {"agree": 30, "disagree": 1, "too_close_to_tell": 5}, "mean_difference": -0.1, "mean_absolute_difference_as_percent_of_the_mean_size": 2.5, "mean_absolute_difference_in_changes_between_members_as_percent_of_their_mean_size": 3.0}, "rev-vdW-DF2 against r²SCAN+rVV10": {"on_each_member's_sign": {"agree": 9, "disagree": 0}, "on_each_pair's_order": {"agree": 31, "disagree": 0, "too_close_to_tell": 5}, "mean_difference": -0.0944, "mean_absolute_difference_as_percent_of_the_mean_size": 2.8, "mean_absolute_difference_in_changes_between_members_as_percent_of_their_mean_size": 4.2}, "RPBE against r²SCAN+rVV10": {"on_each_member's_sign": {"agree": 9, "disagree": 0}, "on_each_pair's_order": {"agree": 33, "disagree": 0, "too_close_to_tell": 3}, "mean_difference": 0.188, "mean_absolute_difference_as_percent_of_the_mean_size": 3.9, "mean_absolute_difference_in_changes_between_members_as_percent_of_their_mean_size": 5.7}}}, {"quantity": "the atom's binding energy in the deepest minimum that was found at the opening with the sheet's atoms in their places, from the free atom (positive where it binds), in eV", "methods_and_checks": ["Plane-wave PAW DFT in our DFT code, on a neutral, free-standing sheet. r²SCAN+rVV10 (in TaS₂ and NbS₂, rev-vdW-DF2) relaxed the minima and paths, which the learned potential PET-MAD-S 1.6 proposed, and the other functionals are single points at its structures. The barriers are unchecked, as we found no measured one for a metal's passage through a known opening. Against related measurements, mostly on supported sheets or bulk crystals, r²SCAN+rVV10 missed two of our marks. Taking a top under the free atom's energy plus 0.3 eV as passable, it gave 4 of 5 reported outcomes (3 of them inferred with DFT's help), but not the only one that was blocked, Au at bilayer silica. For K on graphene it gave a binding 46% (0.46 eV) stronger, and a height just over 7% lower, than those on graphite, against marks of 25% and 7%. It met our marks on 6 bond lengths in graphene's holes (1.2% off on average; 4 are EXAFS fits of N-doped carbon powders) and on adatoms' sites and magnetism (5 of 6 right, but not Co's site). The search can miss a lower path or minimum. A second one, with other random starts and twice the effort, moved 5 of 58 random cases' barriers by over 0.1 eV: one down by 0.4 eV (53%), and four up by 8 to 14%. Another learned potential led DFT to a barrier over 0.1 eV lower in 2 of 27 (by 4 to 5%), and to such a deeper minimum in 1 of 28 (by 7% of its binding). Cells about twice as large moved 10 barriers by 0.05 eV on average (1.5% of their mean, but 45% of the smallest), and their binding energies by up to 7%, though the cases that depend most on the k-mesh weren't among them. In 4 cases VASP, on the same structures, differed by up to 0.02 eV in the barrier (at most 8%) and up to 0.13 eV in the binding energy (29% of that one)."], "members": [{"member": "O in place of one S of the upper face", "r²SCAN+rVV10": 1.99, "HSE06+rVV10": 1.69, "rev-vdW-DF2": 1.62, "RPBE": 0.88}, {"member": "no defect", "r²SCAN+rVV10": 1.22, "HSE06+rVV10": 0.96, "rev-vdW-DF2": 0.86, "RPBE": 0.25}, {"member": "one S vacancy in the upper face", "r²SCAN+rVV10": 3.66, "HSE06+rVV10": 3.51, "rev-vdW-DF2": 3.07, "RPBE": 2.53}, {"member": "one W vacancy", "r²SCAN+rVV10": 6.42, "HSE06+rVV10": 6.59, "rev-vdW-DF2": 5.73, "RPBE": 4.9}, {"member": "two S vacancies, one in each face and as close as they can be", "r²SCAN+rVV10": 3.42, "HSE06+rVV10": 3.28, "rev-vdW-DF2": 2.95, "RPBE": 2.37}, {"member": "two neighbouring S vacancies in the upper face", "note": "In its deepest minimum the guest has taken the site of one S, which it has pushed 3.4 Å away. That minimum still counts, as that atom keeps at least half of its bonds.", "r²SCAN+rVV10": 3.98, "HSE06+rVV10": 3.83, "rev-vdW-DF2": 3.5, "RPBE": 2.91}, {"member": "a vacancy of one W and three of its S neighbours (cut from the upper face)", "r²SCAN+rVV10": 4.22, "HSE06+rVV10": 4.05, "rev-vdW-DF2": 3.84, "RPBE": 3.25}, {"member": "two neighbouring empty S columns", "r²SCAN+rVV10": 4.05, "HSE06+rVV10": 3.95, "rev-vdW-DF2": 3.52, "RPBE": 2.95}, {"member": "a vacancy of one W and all its six S neighbours", "r²SCAN+rVV10": 5.7, "HSE06+rVV10": 5.45, "rev-vdW-DF2": 5.22, "RPBE": 4.78}], "agreement": {"margin": 0.1, "all methods": {"on_each_member's_sign": {"agree": 9, "disagree": 0}, "on_each_pair's_order": {"agree": 34, "disagree": 0}}, "HSE06+rVV10 against r²SCAN+rVV10": {"on_each_member's_sign": {"agree": 9, "disagree": 0}, "on_each_pair's_order": {"agree": 34, "disagree": 0}, "mean_difference": -0.15, "mean_absolute_difference_as_percent_of_the_mean_size": 4.9, "mean_absolute_difference_in_changes_between_members_as_percent_of_their_mean_size": 7.7}, "rev-vdW-DF2 against r²SCAN+rVV10": {"on_each_member's_sign": {"agree": 9, "disagree": 0}, "on_each_pair's_order": {"agree": 35, "disagree": 0, "too_close_to_tell": 1}, "mean_difference": -0.483, "mean_absolute_difference_as_percent_of_the_mean_size": 12.6, "mean_absolute_difference_in_changes_between_members_as_percent_of_their_mean_size": 6.8}, "RPBE against r²SCAN+rVV10": {"on_each_member's_sign": {"agree": 9, "disagree": 0}, "on_each_pair's_order": {"agree": 35, "disagree": 0, "too_close_to_tell": 1}, "mean_difference": -1.09, "mean_absolute_difference_as_percent_of_the_mean_size": 28.4, "mean_absolute_difference_in_changes_between_members_as_percent_of_their_mean_size": 9.5}}}]}